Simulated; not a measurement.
{"formula": "Cu2ZrGa", "space_group": "P6_3/mmc", "property": "relaxed structure and formation energy", "method": {"name": "r²SCAN", "program": "dft", "known_error": "On alloys and other crystals with few anions or none in our tests, it missed measured formation enthalpies by 0.05 eV per atom and volumes by 1.5% on average. Its competing phases and elements may have used any of our builds. Put on one zero, their energies agreed within 0.13 meV per atom in nine of ten, but about one magnetic run in fifty ended in another state."}, "notes": ["A learned potential took the relaxation's first steps, and DFT finished it. No distortion of lower symmetry was looked for, except any that an order of spins or orbitals brings, so the crystal may be unstable against one.", "The hull is built from a list of measured and predicted phases of these elements, in the same method. Most of those were relaxed by a learned potential and then loosely by DFT, which in a few left the potential's cell as it was.", "In our tests the cohesive energies of 22 transition metals missed by 0.4 eV per atom on average, and a compound carries its elements' errors in proportion.", "The states at the Fermi level are averaged over about 0.1 eV.", "The formation energy is relative to fcc Cu, ω-Zr (lower in r²SCAN than its usual form) and α-Ga."], "caution": "Some of these results are doubtful; see the notes after them.", "values": {"formation_energy_eV_per_atom": -0.368, "energy_above_hull_meV_per_atom": 21, "cohesive_energy_eV_per_atom": 4.45, "band_gap_eV": 0.0, "states_at_fermi_level_per_eV_per_atom": 0.42, "unenhanced_sommerfeld_coefficient_mJ_per_K2_per_mol_of_atoms": 1.0, "density_g_per_cm3": 7.91, "volume_Å3_per_atom": 15.12, "magnetic_order": "none", "dimensions_of_bonding": 3, "is_polar": false, "nearest_neighbours_Å": {"Cu–Ga": 2.52, "Cu–Zr": 2.73}, "neighbours": {"Cu": "3 Ga at 2.52 Å, 4 Cu (1 at 2.56 and 3 at 2.81 Å) and 4 Zr at 2.73 Å", "Zr": "8 Cu at 2.73 Å and 6 Ga at 3.13 Å", "Ga": "6 Cu at 2.52 Å and 6 Zr at 3.13 Å"}, "lowest_mixture_of_other_formulas": [{"formula": "Zr6Cu16Ga7", "space_group": "Fm-3m", "share_of_atoms": 0.573, "formation_energy_eV_per_atom": -0.352, "structure_is_by_analogy": true}, {"formula": "ZrCuGa", "space_group": "P-6m2", "share_of_atoms": 0.335, "formation_energy_eV_per_atom": -0.512, "structure_is_by_analogy": true}, {"formula": "Zr14Cu51", "space_group": "P-6", "share_of_atoms": 0.092, "formation_energy_eV_per_atom": -0.176, "structure_is_from": "the Materials Project"}], "energy_above_that_mixture_meV_per_atom": 21}, "structure": {"cell": {"a": 4.171, "c": 8.027}, "sites": [["Cu", "4f", "1/3", "2/3", 0.5903], ["Zr", "2c", "1/3", "2/3", 0.25], ["Ga", "2a", 0, 0, 0]], "relaxed_in": "r²SCAN", "before_relaxation": {"source": "a calculated one from the Alexandria database", "space_group": "P6_3/mmc", "cell": {"a": 4.218, "c": 8.086}, "sites": [["Cu", "4f", "1/3", "2/3", 0.5909], ["Zr", "2c", "1/3", "2/3", 0.25], ["Ga", "2a", 0, 0, 0]]}}, "notes_on_the_results": {"notes": ["Learned potentials relaxed some other structures of this formula and put them higher, and DFT didn't calculate them, so one may still be lower. The nearest is in space group Fm-3m, and is estimated to lie about 50 meV per atom higher.", "The relaxed crystal is itself among the listed phases, one from Alexandria.", "No lower state came from starting with parallel or opposed spins."]}, "run_times": {"relaxation_and_ground_state": ["The learned potential PET-MAD, first guess at the structure, which DFT may not use (8 atoms): 13 s on 4 vCPUs (AMD EPYC).", "r²SCAN single point, 9 runs (8 atoms): from 8 s (108 k-points, spin-polarised) to 16 s (405 k-points, spin-polarised, light settings) on 4 vCPUs (AMD EPYC), summing to 1.7 min.", "r²SCAN single point, 3 runs (16 atoms, spin-polarised, light settings): from 15 s (250 k-points) to 18 s (243 k-points) on 16 vCPUs (AMD EPYC), summing to 50 s.", "r²SCAN relaxation (8 atoms, 405 k-points, 6 steps): 14 s on 4 vCPUs (AMD EPYC).", "r²SCAN relaxation (8 atoms, 864 k-points, 4 steps): 8 s on 16 vCPUs (AMD EPYC).", "r²SCAN single point with band energies (8 atoms, 500 k-points, bands at 158 k-points): 20 s on 4 vCPUs (AMD EPYC).", "Together these used 25 vCPU-minutes."]}}